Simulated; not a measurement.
{"formula": "BaSc2As2", "space_group": "I4/mmm", "property": "plasma frequency and Fermi velocity", "method": {"name": "r²SCAN+rVV10", "program": "The DFT code and BoltzTraP2 26.3.1", "known_error": "In our tests on 28 metals, its plasma frequencies missed the measured ones by 13% in the median and were mostly too high, most of all in the magnets Fe and FeSn, at 1.7 and 2.6 times the measured."}, "notes": ["BoltzTraP2 interpolated the bands from 216 irreducible k-points. The sums over the Fermi surface are at 300 K, without spin–orbit coupling. The plasma frequency is Drude's, unscreened. All electrons are taken to have one mean free path λ, which isn't calculated. Correlations that make electrons heavier are left out.", "These are the figures of the magnetic order that is given, and can change much with that order.", "The remaining notes are on the crystal's structure and ground state.", "r²SCAN+rVV10 can give a metal moments that are too large, or that the real one lacks, and can choose the wrong order."], "structure": {"cell": {"a": 4.41, "c": 13.724}, "sites": [["Ba", "2a", 0, 0, 0], ["Sc", "4d", 0, 0.5, 0.25], ["As", "4e", 0, 0, 0.3659]], "relaxed_in": "r²SCAN+rVV10", "starting_structure": "a calculated one from the Alexandria database"}, "values": {"plasma_frequency_eV": 1.43, "rms_fermi_velocity_1e5_m_per_s": 2.33, "resistivity_times_mean_free_path_1e-16_ohm_m2": 65.0, "lowest_plasma_frequency_eV": 0.72, "highest_plasma_frequency_eV": 1.67, "resistivity_times_mean_free_path_along_best_axis_1e-16_ohm_m2": 48.1, "resistivity_times_mean_free_path_along_worst_axis_1e-16_ohm_m2": 220}, "ground_state": {"method": "r²SCAN+rVV10", "program": "dft", "energy_above_hull_meV_per_atom": 70, "magnetic_order": "antiferromagnetic"}, "notes_on_the_results": {"notes": ["The plasma frequency is 1.67 eV in the ab plane and 0.72 along c, with a root mean square of 1.43. On their own k-mesh, these sums have 0.38 states per eV and atom at the Fermi level.", "The resistivity times λ is 48.1 × 10⁻¹⁶ Ω m² in the ab plane and 220 along c, with a harmonic mean of 65.0."]}, "run_times": {"this_property": ["r²SCAN+rVV10 single point with band energies, 5 runs (10 atoms, 392 k-points, spin-polarised): from 17 s (bands at 44 k-points) to 55 s (bands at 320 k-points) on 16 vCPUs (AMD EPYC), summing to 2.8 min.", "BoltzTraP2, band interpolation and Boltzmann transport, 3 runs (10 atoms, 12 bands): from 3 s (44 irreducible k-points) to 3 s (216 irreducible k-points) on 4 vCPUs (AMD EPYC), summing to 9 s.", "Together these used 46 vCPU-minutes."]}}